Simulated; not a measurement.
{"title": "A matched pair for the selective deposition of HfO₂: HfCl₄, with Si(nBu)(OH)₃ as the inhibitor, on W(110) and on SiO₂", "precursor": "HfCl₄ [hafnium tetrachloride]", "inhibitor": "Si(nBu)(OH)₃ [butyltrihydroxysilane]", "co-reactant": "H₂O [water]", "series": ["Selective deposition: HfCl₄ [hafnium tetrachloride], after each inhibitor, on two surfaces. The first is bare W(110), and the second is amorphous SiO₂ with 4.1 OH per nm²"], "method": "Plane-wave PAW DFT, on periodic slabs. Learned potentials quenched any glass and proposed the poses and paths, and r²SCAN+rVV10 refined the lowest, so it gives the structures, bond lengths and charges. The other functionals' energies are single points on those structures, with hybrids only where the slab has a gap. A lower pose or path may exist, and only a few sorts of first reaction were searched. On a layer those were up to three sorts at what is left of the surface, and one attack on the inhibitor.", "known_errors": "Such calculations failed our test of whether they predict a measured selectivity. A kinetic rule, which we fixed beforehand, turned their energies into a call of growth on one surface, on the other, or with no selectivity. It was right for 22 of 50 published cases (44%), where always saying “no selectivity” is right for 25. Of the 25 selective cases it got 6 and had 3 backwards, and it called 9 of the other 25 selective. Where all the functionals agreed it was right for 19 of 38. On 24 further cases it got 11, as does that same guess. This tests the slabs, the energies and that rule together, and says nothing of any one energy's accuracy. The simpler comparisons of rates that are given here weren't tested themselves, and neither they nor the methods' agreement should be read as a forecast of whether or where a film grows. Each surface is one small, ideal patch, which is taken to stay as it is. A rate is that of the most reactive site that was found, however scarce, so a face with few such sites can seem as reactive as one with many. Steps, grain boundaries, dirt, later reactions, the precursor's decomposition in the gas and the growth of nuclei are left out, so a ratio of first steps' rates isn't a film's selectivity. This method's transition states missed our check against measurements: r²SCAN+rVV10 put 18 of 19, mostly of small molecules on silicon and metals, lower against the gas than experiments do, and was off by 0.38 eV on average (76% of their mean size, or 3.7 decades in a rate at 250 °C), and rev-vdW-DF2 by 0.30 eV (59%). A second check judged r²SCAN+rVV10's mean errors by pass marks that we fixed beforehand. Its measurements are mostly of small molecules, and its desorptions mostly of weakly bound ones, near 200 K. The 55 free-energy barriers to desorption from metals were 22% off, mostly too high, which passes, but is no better than guessing one value for all (rev-vdW-DF2 was 30% off, mostly too low, and misses). Without Au and Ag r²SCAN+rVV10's error is 32%, which would miss. The 31 on bare oxides and graphite were 18% off, which passes (rev-vdW-DF2 was 29% off, and misses). The 20 prefactors of desorption were 1.5 decades off, mostly too high, which only just passes, but is no better than guessing one value for all. The 16 free-energy barriers to a first reaction on metals were 26% off, mostly too low, which misses (rev-vdW-DF2 was 26% off, mostly too low, and misses). The 14 free-energy barriers to a layer's decomposition on metals were 51% off, mostly too high, which misses, and is no better than guessing one value for all (rev-vdW-DF2 was 50% off, and misses). The worst was four times too high, in a perfect layer that left its fragments no free site, and 3 more layers gave no value. The 10 chances that a precursor reacts at a collision were 4.2 decades off, too high in 8, which misses, and is no better than guessing one value for all (rev-vdW-DF2 was 4.0 decades off, too high in 8, and misses). About half of those references are our estimates from the dose that saturates a face, whereas the calculation is for its best site. The 12 chances that H₂ or CH₄ reacts at a collision with a metal were 1.6 decades off, too high in 12, which passes (rev-vdW-DF2 was 1.0 decades off, too high in 10, and passes). The 43 full layers' densities were 27% off, which misses. On metals the outcome was right for 42 of 43 molecules that react on heating, and 18 of 27 that leave whole, which misses. Another 5 of its slowest cases hadn't ended. No rate was checked for a precursor of Mo, Ru or Hf, on a native oxide, or for any precursor on a layer. The SiO₂ slab isn't in its lowest form. The values here count from the slab as it was prepared, unless they say otherwise.", "definitions": "Energies are electronic ones, in eV, with no zero-point term. A binding energy, a top and a reaction energy count from the surface and the molecule apart, and are negative where they lie lower. A reaction's top is its highest saddle, or what stands in for one, and its products may lie higher still. Its barrier is that top above the whole molecule's bound state, as it's given. No barrier was searched between that state and the gas or a path's start, so the desorption barrier is taken as the binding's size. A reaction's values are those of the site where its path was followed, and its product may lie lower at another. A table of the fastest reaction's rates takes each method's own fastest at each temperature. But on a layer each reaction's way in from the gas was followed too, and gives the top where it's the harder step. A layer's loss counts from the intact layer, with any co-reactant apart. It's that of one of the better-held molecules, so a weaker one may go sooner, and the last ones later. A method that has no value for it is given r²SCAN+rVV10's in the fates. Those and the uptakes are a freshly dosed layer's, before any co-reactant. A star marks what is bound to the surface, and ·H a molecule or ligand that has taken up a hydrogen.", "rates": {"about": "Rates are by transition-state theory, from each named method's energies on r²SCAN+rVV10's structures, with a value for each temperature. The spread is the range of the methods' logarithms. rev-vdW-DF2 and optB88-vdW are close kin, so their agreement shows little. Gases are ideal, with their translation, rigid rotation, symmetry number and spin. Calculated vibrations are r²SCAN+rVV10's harmonic ones, of the whole molecule and of the surface's light atoms that it engages. A small imaginary one counts as real, and any under 50 cm⁻¹ is raised to that. Vibrations from the clean face are r²SCAN+rVV10's harmonic ones for the same sort of state without the inhibitor, so they leave out any entropy that crowding takes. Estimated vibrations come from a rule of ours, which turns a gas's rigid motions into soft vibrations and is fitted to calculated ones, so their prefactors are only typical ones. On 919 calculated states, most of them outside that fit, it misses the free energy's thermal part by 12% on average (about 13-fold in a rate at 280 °C), and by far more with bulky ligands, so it's shifted to match a like calculated state where there is one. Every site is taken to cover 0.2 nm², to match the calculated one, to ignore its neighbours and to trap each molecule that strikes it while it's empty. Desorption follows from that by detailed balance. “At once” marks a constant over kT/h, about 10¹³ s⁻¹, where this theory fails and no spread is given. A reaction's rate is how fast an unreacted site is converted for good, if that were its only reaction. A product can fall back until its by-product leaves, or until a further step uses it up, which is assumed to take a second. Only the time that a site spends unreacted is counted, so a rate can exceed that step's. A layer's group that leaves as a molecule counts as lost only once it's in the gas. An H atom that splits off an arriving molecule on a metal is assumed not to return. The rate includes the wait for a molecule, so it can't exceed the collisions, and methods that all reach that limit may still differ on the barrier. Tunnelling, other conformers and a weakly bound molecule's free gliding are left out, so the spread isn't the whole error. These are single steps on an ideal face, and not rates of growth.", "celsius": [150, 250, 350], "pressures_Pa": {"precursor": 10, "inhibitor": 100, "co-reactant": 100}}, "surfaces": {"W(110)": {"is": "bare W(110)", "work_function_eV": {"r²SCAN+rVV10": 4.99}}, "SiO₂": {"is": "amorphous SiO₂ with 4.1 OH per nm²", "note": "This is one patch of 1.5 nm² of one glass, whose sites differ from each other and from other patches'. It has strained small rings, and hollows about 5 Å deep.", "slab's_band_edges_from_the_vacuum_eV": {"r²SCAN+rVV10": {"highest_filled": -8.15, "lowest_empty": -1.93}, "HSE06-D3(BJ)": {"highest_filled": -9.09, "lowest_empty": -1.75}}}}, "precursor_on_the_clean_surfaces": {"W(110)": {"cell": "1.13 nm², 64 atoms before the gas, 3×3 k-points and 510 eV", "whole_molecule": {"held_by": "4 bonds between its Hf and the face's W and 3 bonds between its Cl and the face's W", "shortest_distances_Å": {"its Hf to the face's W": 2.76, "its Cl to the face's W": 2.51}, "its_most_stretched_bond": "Hf–Cl, by 10%", "bader_charge_of_the_bound_molecule_e": -0.65, "binding_energy_eV": {"r²SCAN+rVV10": -3.09, "rev-vdW-DF2": -2.74, "optB88-vdW": -2.7, "spread": "0.39 eV (13%)"}, "vibrations": "calculated", "desorption": {"log10_prefactor_per_second_at_250_C": 17.4, "log10_rate_constant_per_second": {"r²SCAN+rVV10": [-18.1, -11.3, -6.7], "rev-vdW-DF2": [-14.0, -8.0, -3.9], "optB88-vdW": [-13.5, -7.6, -3.6], "spread": [4.6, 3.7, 3.1]}}}, "fastest_reaction_by_r²SCAN+rVV10_at_250_C": {"equation": "HfCl₄ → HfCl₃* + Cl*", "doubts": ["Some of these results are doubtful; see the notes after them."], "sort": "scission of its Hf–Cl bond", "lengths_at_its_top_Å": {"Hf–Cl, parting": 3.27}, "bader_charge_of_the_gas's_atoms_at_its_end_e": -1.16, "reaction_energy_eV": {"rev-vdW-DF2": -2.66, "optB88-vdW": -2.48}, "vibrations": "calculated", "log10_prefactor_per_second_at_250_C": 12.2, "notes_on_the_results": {"doubts": ["By r²SCAN+rVV10 at 250 °C its product mostly falls back, so its rate rests on the assumed further step, and would be higher if that is quicker, as when its parts move apart on the metal or one of them desorbs."]}}}, "SiO₂": {"whole_molecule": {"held_by": "2 bonds between its Hf and the face's O and 2 hydrogen bonds between its Cl and the face's H", "shortest_distances_Å": {"its Hf to the face's O": 2.32, "its Cl to the face's H": 2.36}, "its_most_stretched_bond": "Hf–Cl, by 6%", "bader_charge_of_the_bound_molecule_e": -0.04, "binding_energy_eV": {"r²SCAN+rVV10": -1.32, "rev-vdW-DF2": -1.03, "optB88-vdW": -1.28, "HSE06-D3(BJ)": -1.36, "ωB97M-V": -1.44, "spread": "0.41 eV (31%)"}, "vibrations": "calculated", "desorption": {"log10_prefactor_per_second_at_250_C": 17.4, "log10_rate_constant_per_second": {"r²SCAN+rVV10": [3.0, 5.7, 7.6], "rev-vdW-DF2": [6.4, 8.5, 9.9], "optB88-vdW": [3.5, 6.2, 8.0], "HSE06-D3(BJ)": [2.5, 5.4, 7.3], "ωB97M-V": [1.6, 4.6, 6.7], "spread": [4.8, 3.9, 3.2]}}}, "fastest_reaction_by_r²SCAN+rVV10_at_250_C": {"equation": "O–H* + HfCl₄ → O–HfCl₃* + HCl", "sort": "exchange of its Cl with the face's O–H", "lengths_at_its_top_Å": {"O–H, parting": 1.39, "H–Cl, forming": 1.43, "Hf–O, forming": 2.1}, "reaction_energy_with_the_by_product_in_the_gas_eV": {"r²SCAN+rVV10": -0.56, "rev-vdW-DF2": -0.43, "optB88-vdW": -0.59, "HSE06-D3(BJ)": -0.66, "ωB97M-V": -0.67, "spread": "0.24 eV (43%)"}, "desorption_barrier_of_the_by_product_eV": {"r²SCAN+rVV10": 0.5, "rev-vdW-DF2": 0.4, "optB88-vdW": 0.49, "HSE06-D3(BJ)": 0.43, "ωB97M-V": 0.49, "spread": "0.10 eV (20%)"}, "vibrations": "calculated", "log10_prefactor_per_second_at_250_C": 12.5}}}, "inhibitor_on_the_clean_surfaces": {"W(110)": {"cell": "1.13 nm², 64 atoms before the gas, 3×3 k-points and 540 eV", "doubts": ["Some of these results are doubtful; see the notes after them."], "whole_molecule": {"held_by": "2 bonds between its Si and the face's W and 4 bonds between its O and the face's W", "shortest_distances_Å": {"its Si to the face's W": 2.6, "its O to the face's W": 2.17}, "its_most_stretched_bond": "Si–O, by 23%", "bader_charge_of_the_bound_molecule_e": -0.86, "binding_energy_eV": {"r²SCAN+rVV10": -2.2, "rev-vdW-DF2": -1.84, "optB88-vdW": -1.8, "spread": "0.40 eV (18%)"}, "vibrations": "calculated", "desorption": {"log10_prefactor_per_second_at_250_C": 20.8, "log10_rate_constant_per_second": {"r²SCAN+rVV10": [-4.9, 0.0, 3.4], "rev-vdW-DF2": [-0.6, 3.6, 6.3], "optB88-vdW": [-0.1, 3.9, 6.6], "spread": [4.8, 3.9, 3.2]}}}, "fastest_reaction_by_r²SCAN+rVV10_at_250_C": {"equation": "Si(nBu)(OH)₃ → C₄H₁₁O₃Si* + H*, by O–H scission", "doubts": ["Some of these results are doubtful; see the notes after them."], "sort": "scission of its O–H bond", "lengths_at_its_top_Å": {"O–H, parting": 1.2}, "bader_charge_of_the_gas's_atoms_at_its_end_e": -1.19, "reaction_energy_eV": {"r²SCAN+rVV10": -3.48, "rev-vdW-DF2": -3.02, "optB88-vdW": -3.1, "spread": "0.46 eV (13%)"}, "vibrations": "calculated and estimated", "log10_prefactor_per_second_at_250_C": 13.4, "notes_on_the_results": {"doubts": ["Its reaction energy is that of a lower form of the product, to which no way was calculated."]}}, "other_reactions": [{"equation": "Si(nBu)(OH)₃ → Si(nBu)(OH)₂* + OH*", "doubts": ["Some of these results are doubtful; see the notes after them."], "r²SCAN+rVV10": {"reaction_energy_eV": -2.78}, "notes_on_the_results": {"doubts": ["Its reaction energy is that of a lower form of the product, to which no way was calculated."]}}, {"equation": "Si(nBu)(OH)₃ → C₄H₁₁O₃Si* + H*, by C–H scission", "doubts": ["Some of these results are doubtful; see the notes after them."], "r²SCAN+rVV10": {"reaction_energy_eV": -2.39}, "notes_on_the_results": {"doubts": ["On its path the molecule comes near its periodic image, so the values include that contact.", "Its reaction energy is that of a lower form of the product, to which no way was calculated."]}}], "notes_on_the_results": {"doubts": ["The bound molecule has a bond far longer than in the gas (Si–O, by 23%), so it's only loosely called whole."]}}, "SiO₂": {"whole_molecule": {"held_by": "2 hydrogen bonds between its O and the face's H and 1 hydrogen bond between its H and the face's O", "shortest_distances_Å": {"its O to the face's H": 1.68, "its H to the face's O": 1.81}, "bader_charge_of_the_bound_molecule_e": 0.05, "binding_energy_eV": {"r²SCAN+rVV10": -1.39, "rev-vdW-DF2": -1.3, "HSE06-D3(BJ)": -1.47, "ωB97M-V": -1.37}, "vibrations": "calculated", "desorption": {"log10_prefactor_per_second_at_250_C": 20.2, "log10_rate_constant_per_second": {"r²SCAN+rVV10": [4.9, 7.9, 9.8], "rev-vdW-DF2": [5.9, 8.6, 10.5], "optB88-vdW": [2.5, 5.9, 8.2], "HSE06-D3(BJ)": [3.9, 7.0, 9.1], "ωB97M-V": [5.1, 8.0, 10.0], "spread": [3.4, 2.7, 2.3]}}}, "fastest_reaction_by_r²SCAN+rVV10_at_250_C": {"equation": "Si(nBu)(OH)₃ → C₄H₁₁O₃Si* + H*, by O–H scission, opening one of the face's Si–O bonds", "doubts": ["Some of these results are doubtful; see the notes after them."], "sort": "scission of its O–H bond", "lengths_at_its_top_Å": {"O–H, parting": 1.17, "O–Si, parting": 1.9, "H–O, forming": 1.25, "O–Si, forming": 1.75}, "bader_charge_of_the_gas's_atoms_at_its_end_e": -0.15, "reaction_energy_eV": {"r²SCAN+rVV10": -1.78, "rev-vdW-DF2": -1.49, "optB88-vdW": -1.77, "HSE06-D3(BJ)": -1.81, "ωB97M-V": -1.77, "spread": "0.32 eV (18%)"}, "vibrations": "calculated", "log10_prefactor_per_second_at_250_C": 13.4, "notes_on_the_results": {"doubts": ["By r²SCAN+rVV10 at 250 °C its product mostly falls back, so its rate rests on the assumed further step, and would be higher if that is quicker.", "Its reaction energy is that of a lower form of the product, to which no way was calculated."]}}, "other_reactions": [{"equation": "O–H* + Si(nBu)(OH)₃ → O–Si(nBu)(OH)₂* + H₂O", "r²SCAN+rVV10": {"reaction_energy_with_the_by_product_in_the_gas_eV": -0.87, "the_same_with_the_product_settled_to_a_lower_form_which_the_rates_do_not_use_eV": -1.05}}, {"equation": "OH* + Si(nBu)(OH)₃ → C₄H₁₁O₃Si* + H₂O", "r²SCAN+rVV10": {"reaction_energy_with_the_by_product_in_the_gas_eV": -0.67}}]}}, "inhibitor_layers": {"W(110)": {"form": "a layer of SiC₄H₁₁O₃ from Si(nBu)(OH)₃, held by O–W bonds (Si(nBu)(OH)₃ → SiC₄H₁₁O₃* + ½ H₂)", "doubts": ["Some of these results are doubtful; see the notes after them."], "molecules_in_the_cell": 8, "molecules_per_nm2": 5.4, "height_Å": 8.9, "bonds_to_the_face": {"O–W": {"for_each_molecule": 2.6, "mean_Å": 2.23}}, "share_of_the_face_hidden_from_above": 1.0, "widest_opening_from_above_Å": 0.0, "widest_opening_with_one_missing_Å": 0.2, "energy_of_adding_the_first_eV": {"r²SCAN+rVV10": -2.56, "rev-vdW-DF2": -2.29, "optB88-vdW": -2.44, "spread": "0.27 eV (11%)"}, "loss_by_heat": {"equation": "2 SiC₄H₁₁O₃* → SiC₄H₁₀O₃* + C₄H₁₀ + SiH₂O₃*", "doubts": ["Some of these results are doubtful; see the notes after them."], "reaction_energy_eV": {"r²SCAN+rVV10": -0.2, "rev-vdW-DF2": -0.32, "optB88-vdW": -0.28, "spread": "0.12 eV (60%)"}, "vibrations": "calculated and estimated", "log10_rate_of_crossing_its_top_per_molecule_per_second": {"r²SCAN+rVV10": [-12.7, -7.6, -4.1], "rev-vdW-DF2": [-11.4, -6.6, -3.3], "optB88-vdW": [-13.1, -8.0, -4.4], "spread": [1.7, 1.4, 1.1]}, "notes_on_the_results": {"doubts": ["Bonds other than its own changed too, and the energies include that.", "In 2 SiC₄H₁₁O₃* → SiC₄H₁₀O₃* + C₄H₁₀ + SiH₂O₃* nothing was followed to the gas. Its products lie where the path ended, which may be far above their lowest places. So the molecule may decompose nearly as fast as it crosses that top."]}}, "notes_on_the_results": {"doubts": ["The program warned of the cell with 8 molecules (density in vacuum).", "The program warned of the cell with 9 molecules (density in vacuum)."]}}, "SiO₂": {"form": "a layer of SiC₄H₁₁O₂ from Si(nBu)(OH)₃, held by Si–O bonds, in place of some of the face's H (Si(nBu)(OH)₃ + H* → SiC₄H₁₁O₂* + H₂O)", "molecules_in_the_cell": 4, "molecules_per_nm2": 2.8, "height_Å": 4.8, "bonds_to_the_face": {"Si–O": {"for_each_molecule": 1.0, "mean_Å": 1.65}}, "hydrogen_bonds": {"its O–H to the face's O": {"for_each_molecule": 0.5, "mean_Å": 2.04}}, "share_of_the_face_hidden_from_above": 0.89, "widest_opening_from_above_Å": 2.5, "widest_opening_with_one_missing_Å": 3.5, "face's_protons_left_in_the_cell": {"O–H": 2}, "energy_of_adding_the_first_eV": {"r²SCAN+rVV10": -1.05, "rev-vdW-DF2": -0.99, "optB88-vdW": -1.16, "HSE06-D3(BJ)": -1.14, "ωB97M-V": -1.03, "spread": "0.17 eV (16%)"}, "loss_by_heat": {"equation": "C₄H₁₁O₃Si* + H* → Si(nBu)(OH)₃", "doubts": ["Some of these results are doubtful; see the notes after them."], "note": "In r²SCAN+rVV10 its top is crossed far faster than this, and the rate is set by the escape of what leaves.", "reaction_energy_with_the_by_product_adsorbed_eV": {"r²SCAN+rVV10": 1.65, "rev-vdW-DF2": 1.41, "optB88-vdW": 1.43, "HSE06-D3(BJ)": 1.68, "ωB97M-V": 1.61, "spread": "0.27 eV (16%)"}, "reaction_energy_with_the_by_product_in_the_gas_eV": {"r²SCAN+rVV10": 3.05, "rev-vdW-DF2": 2.75, "optB88-vdW": 3.1, "HSE06-D3(BJ)": 3.12, "ωB97M-V": 3.02, "spread": "0.37 eV (12%)"}, "vibrations": "calculated", "log10_rate_per_molecule_per_second": {"r²SCAN+rVV10": [-14.2, -7.5, -3.0], "rev-vdW-DF2": [-10.7, -4.7, -0.6], "optB88-vdW": [-14.8, -8.0, -3.4], "HSE06-D3(BJ)": [-15.1, -8.2, -3.6], "ωB97M-V": [-13.8, -7.2, -2.7], "spread": [4.4, 3.5, 3.0]}, "notes_on_the_results": {"doubts": ["A stretch of its way has no located saddle, and a higher one may lie there.", "One of its bonds parts where no saddle was located, so its saddle is that of another stage."]}}, "loss_by_H₂O": {"equation": "C₄H₁₁O₂Si* + H₂O → C₄H₁₂O₃Si + H*", "reaction_energy_with_the_by_product_in_the_gas_eV": {"r²SCAN+rVV10": 1.13, "rev-vdW-DF2": 1.08, "optB88-vdW": 1.38, "HSE06-D3(BJ)": 1.23, "ωB97M-V": 1.2, "spread": "0.30 eV (27%)"}, "vibrations": "calculated", "log10_rate_per_molecule_per_second": {"r²SCAN+rVV10": [-9.8, -7.8, -6.4], "rev-vdW-DF2": [-9.6, -7.6, -6.2], "optB88-vdW": [-9.7, -7.7, -6.3], "HSE06-D3(BJ)": [-11.0, -8.7, -7.2], "ωB97M-V": [-11.3, -9.0, -7.4], "spread": [1.7, 1.4, 1.2]}}}}, "precursor_on_a_full_layer": {"W(110)": {"cell": "1.48 nm², with 236 atoms in the slab and its layer, 2×2 k-points and a cutoff of 540 eV", "whole_molecule": {"held_by": "no bond or hydrogen bond, going by distances", "shortest_distances_Å": {"its Hf to an inhibitor's H": 2.74}, "height_of_its_Hf_above_the_undisturbed_layer's_highest_heavy_atom_Å": 2.1, "bader_charge_of_the_bound_molecule_e": -0.07, "binding_energy_eV": {"r²SCAN+rVV10": -0.38, "rev-vdW-DF2": -0.35, "optB88-vdW": -0.54, "spread": "0.19 eV (50%)"}, "vibrations": "estimated", "desorption": {"log10_rate_constant_per_second": {"r²SCAN+rVV10": ["at once", "at once", "at once"], "rev-vdW-DF2": ["at once", "at once", "at once"], "optB88-vdW": [11.4, 12.4, 13.0]}}}}, "SiO₂": {"whole_molecule": {"held_by": "bonding of its Hf to an inhibitor's O", "shortest_distances_Å": {"its Hf to an inhibitor's O": 2.27}, "height_of_its_Hf_above_the_undisturbed_layer's_highest_heavy_atom_Å": -0.8, "bader_charge_of_the_bound_molecule_e": -0.09, "binding_energy_eV": {"r²SCAN+rVV10": -1.63, "rev-vdW-DF2": -1.34, "optB88-vdW": -1.62, "HSE06-D3(BJ)": -1.61, "ωB97M-V": -1.83, "spread": "0.49 eV (30%)"}, "vibrations": "estimated", "desorption": {"log10_prefactor_per_second_at_250_C": 17.4, "log10_rate_constant_per_second": {"r²SCAN+rVV10": [-2.1, 1.6, 4.2], "rev-vdW-DF2": [1.3, 4.4, 6.5], "optB88-vdW": [-1.9, 1.8, 4.3], "HSE06-D3(BJ)": [-1.8, 1.9, 4.4], "ωB97M-V": [-4.5, -0.3, 2.5], "spread": [5.8, 4.7, 4.0]}}}, "fastest_reaction_by_r²SCAN+rVV10_at_250_C": {"equation": "[C₄H₁₀O₂Si]H* + HfCl₄ → [C₄H₁₀O₂Si]HfCl₃* + HCl, where the inhibitor's group is in square brackets", "sort": "an attack at the inhibitor's own O–H", "lengths_at_its_top_Å": {"O–H, parting": 1.42, "H–Cl, forming": 1.4, "Hf–O, forming": 2.04}, "reaction_energy_with_the_by_product_in_the_gas_eV": {"r²SCAN+rVV10": -0.58, "rev-vdW-DF2": -0.44, "optB88-vdW": -0.68, "HSE06-D3(BJ)": -0.65, "ωB97M-V": -0.75, "spread": "0.31 eV (53%)"}, "desorption_barrier_of_the_by_product_eV": {"r²SCAN+rVV10": 0.38, "rev-vdW-DF2": 0.35, "optB88-vdW": 0.44, "HSE06-D3(BJ)": 0.37, "ωB97M-V": 0.36, "spread": "0.09 eV (24%)"}, "vibrations": "calculated and estimated", "log10_prefactor_per_second_at_250_C": 13.1}, "other_reactions": [{"equation": "O–H* + HfCl₄ → O–HfCl₃* + HCl", "r²SCAN+rVV10": {"reaction_energy_with_the_by_product_in_the_gas_eV": -0.24}}]}}, "precursor_on_a_layer_with_one_molecule_missing": {"W(110)": {"cell": "1.48 nm², with 217 atoms in the slab and its layer, 2×2 k-points and a cutoff of 540 eV", "whole_molecule": {"held_by": "no bond or hydrogen bond, going by distances", "shortest_distances_Å": {"its Cl to an inhibitor's H": 2.94}, "height_of_its_Hf_above_the_undisturbed_layer's_highest_heavy_atom_Å": 1.4, "bader_charge_of_the_bound_molecule_e": -0.05, "binding_energy_eV": {"r²SCAN+rVV10": -0.4, "rev-vdW-DF2": -0.32, "optB88-vdW": -0.54, "spread": "0.22 eV (55%)"}, "vibrations": "estimated", "desorption": {"log10_rate_constant_per_second": {"r²SCAN+rVV10": ["at once", "at once", "at once"], "rev-vdW-DF2": ["at once", "at once", "at once"], "optB88-vdW": [11.4, 12.4, 13.0]}}}, "notes_on_the_results": {"doubts": ["The search met a form of the layer that lies 0.65 eV below the one that it was given, and its energies count from that."]}}, "SiO₂": {"whole_molecule": {"held_by": "bonding of its Hf to an inhibitor's O, bonding of its Hf to the face's O and hydrogen bonding of its Cl to an inhibitor's H", "shortest_distances_Å": {"its Cl to an inhibitor's H": 2.14, "its Hf to the face's O": 2.3, "its Hf to an inhibitor's O": 2.27}, "height_of_its_Hf_above_the_undisturbed_layer's_highest_heavy_atom_Å": -2.4, "bader_charge_of_the_bound_molecule_e": -0.05, "binding_energy_eV": {"r²SCAN+rVV10": -1.66, "rev-vdW-DF2": -1.39, "optB88-vdW": -1.7, "HSE06-D3(BJ)": -1.75, "ωB97M-V": -1.77, "spread": "0.38 eV (23%)"}, "vibrations": "estimated", "desorption": {"log10_prefactor_per_second_at_250_C": 18.4, "log10_rate_constant_per_second": {"r²SCAN+rVV10": [-1.9, 2.0, 4.7], "rev-vdW-DF2": [1.4, 4.6, 6.8], "optB88-vdW": [-2.3, 1.7, 4.4], "HSE06-D3(BJ)": [-2.8, 1.2, 4.0], "ωB97M-V": [-3.1, 1.1, 3.8], "spread": [4.5, 3.5, 3.0]}}}, "fastest_reaction_by_r²SCAN+rVV10_at_250_C": {"equation": "O–H* + HfCl₄ → O–HfCl₃* + HCl", "sort": "exchange of its Cl with the face's O–H", "lengths_at_its_top_Å": {"O–H, parting": 1.47, "H–Cl, forming": 1.41, "Hf–O, forming": 2.11}, "reaction_energy_with_the_by_product_in_the_gas_eV": {"r²SCAN+rVV10": -1.08, "rev-vdW-DF2": -0.89, "optB88-vdW": -1.12, "HSE06-D3(BJ)": -1.18, "ωB97M-V": -1.19, "spread": "0.30 eV (28%)"}, "desorption_barrier_of_the_by_product_eV": {"r²SCAN+rVV10": 0.39, "rev-vdW-DF2": 0.38, "optB88-vdW": 0.42, "HSE06-D3(BJ)": 0.42, "ωB97M-V": 0.34, "spread": "0.08 eV (21%)"}, "vibrations": "calculated and from the clean face and estimated", "log10_prefactor_per_second_at_250_C": 13.1}, "other_reactions": [{"equation": "[C₄H₁₀O₂Si]H* + HfCl₄ → [C₄H₁₀O₂Si]HfCl₃* + HCl, where the inhibitor's group is in square brackets", "r²SCAN+rVV10": {"reaction_energy_with_the_by_product_in_the_gas_eV": -0.66}}]}}, "comparison": {"about": "These are calculated steps on ideal slabs, and no forecast of whether or where a film grows, even where the methods agree. A rule that we built on such steps called 22 of 50 published cases of selective deposition rightly (44%), where always saying “no selectivity” gets 25. What follows comes from the same states as the rates above. The precursor's uptake is how often an empty site gains it for at least a second. Where the bound molecule stays that long, every collision is assumed to count, less any that a calculated saddle before that state turns back. Otherwise it's the collisions times the chance of its likeliest reaction that leaves its central atom there. It has a range where a product can fall back or carry that atom off, or where the whole molecule, if it ignored its neighbours, would fill most sites but leaves within a second, as the further step that uses that state up takes a second or no time. Where r²SCAN+rVV10 has a by-product leave within that second, its calculated exit is the further step, and gives no range. By our own criterion the inhibitor stays where a lone molecule takes the layer's form within 100 s at 100 Pa, and then can't return to the gas within a second. A form that loses an H to a metal, or an acidic one to a bare metallic nitride's N or a metal's adsorbed O (whose hop to the metal is assumed), stays instead unless it's over 0.2 eV uphill in free energy, with that H adsorbed or gone as H₂ at 0.1 Pa, and always where we lack the H's energy. The layer is then taken to be complete, unless heat removes one of its molecules, or takes one over the top of a scission on a metal (other than a β hydrogen's), within a second, which may only thin it, and the precursor then has no rate. Nor has it where a form that wouldn't last crosses such a top, or loses one of two fragments other than H, sooner than it returns to the gas. Otherwise, where no form stays the surface is taken to be clean, though a few molecules may still break there, and where only another form does, whose layer wasn't calculated, the precursor has no rate. A layer is full by our own cut-off on what a further molecule gains, and a missing molecule's site is as it was before the inhibitor came. Further bonds, cross-links and reactions of a molecule's leftover ligands are left out, and only a few sorts of loss were searched. A form that has given off a by-product is assumed not to return, though on a hydroxylated oxide it might, by taking a neighbouring OH's proton.", "the_inhibitor's_fate": {"W(110)": {"r²SCAN+rVV10": ["stays", "stays", "stays"], "rev-vdW-DF2": ["stays", "stays", "stays"], "optB88-vdW": ["stays", "stays", "stays"]}, "SiO₂": {"r²SCAN+rVV10": ["stays", "stays", "stays"], "rev-vdW-DF2": ["stays in another form", "reacts too slowly to stay", "reacts too slowly to stay"], "optB88-vdW": ["stays in another form", "stays", "stays"], "HSE06-D3(BJ)": ["stays in another form", "stays", "stays"], "ωB97M-V": ["stays in another form", "reacts too slowly to stay", "reacts too slowly to stay"]}}, "log10_of_the_precursor's_uptake_on_W(110)_over_that_on_SiO₂": {"without the inhibitor": {"r²SCAN+rVV10": [0.0, 0.0, 0.0], "rev-vdW-DF2": [0.1, 0.4, 1.0], "optB88-vdW": [0.0, 0.0, 0.1], "spread": [0.1, 0.4, 1.0]}}, "at_250_C": {"the inhibitor": "By r²SCAN+rVV10, on W(110) the inhibitor stays, and on SiO₂ it stays. On W(110) each of its molecules keeps a reactive group on its Si, whose further reactions are left out. On W(110) no rate is given for the layer's loss by H₂O. On SiO₂ one more molecule would still lower the free energy, by about 0.3 eV, so a real layer may be denser, and may block better. On SiO₂ each of its molecules keeps a reactive group on its Si, whose further reactions are left out. By rev-vdW-DF2 and ωB97M-V, on SiO₂ it reacts too slowly to stay.", "without the inhibitor": "By r²SCAN+rVV10, on W(110) the precursor binds by 3.1 eV and stays, and is assumed to be taken up at every collision, which is an upper limit, as any barrier on its way in is left out. On SiO₂ the precursor is taken up by reacting (O–H* + HfCl₄ → O–HfCl₃* + HCl), at about 10^4 s⁻¹. Its calculated uptake is within tenfold on the two by all 3 methods. It's over 1 s⁻¹ on both by all 3 methods."}}}